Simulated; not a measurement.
{"formula": "Sr2CuFeO6", "space_group": "P4/mmm", "property": "relaxed structure and formation energy", "method": {"name": "r²SCAN+U (U = 3 eV on Cu and 2.5 eV on Fe)", "program": "dft", "known_error": "On oxides, oxysalts and halides of mono- and divalent Cu in our tests, each left out of the fit of its elements' energies, it missed measured formation enthalpies by 0.02 eV per atom on average. Its competing phases and elements may have used any of our builds. Put on one zero, their energies agreed within 0.13 meV per atom in nine of ten, but about one magnetic run in fifty ended in another state."}, "notes": ["A learned potential took the relaxation's first steps, and DFT finished it. No distortion of lower symmetry was looked for, except any that an order of spins or orbitals brings, so the crystal may be unstable against one.", "The hull is built from a list of measured and predicted phases of these elements, in the same method. Most of those were relaxed by a learned potential and then loosely by DFT, which in a few left the potential's cell as it was.", "The energies of the metals with a U, and of O₂, F₂ and Cl₂, each have a shift that is fitted to measured formation enthalpies.", "The states at the Fermi level are averaged over about 0.1 eV.", "A label such as O1 counts that element's sites, in the structure's order.", "The formation energy is relative to fcc Sr (ferromagnetic in r²SCAN, unlike the real metal; the moments lower that metal by about 8 meV per Sr atom), Cu's fitted energy, Fe's fitted energy and O₂'s fitted energy.", "Our list of phases has no other structure of this formula, so none was compared.", "r²SCAN+U can choose the wrong magnetic order, or give one to a crystal that really has none."], "caution": "Some of these results are doubtful; see the notes after them.", "structure": {"cell": {"a": 3.841, "c": 7.693}, "sites": [["Sr", "2g", 0, 0, 0.2427], ["Cu", "1c", 0.5, 0.5, 0], ["Fe", "1d", 0.5, 0.5, 0.5], ["O", "2e", 0, 0.5, 0.5], ["O", "2f", 0, 0.5, 0], ["O", "2h", 0.5, 0.5, 0.2563]], "relaxed_in": "r²SCAN+U (U = 3 eV on Cu and 2.5 eV on Fe)", "before_relaxation": {"source": "a calculated one, made by putting other elements into a structure from the Materials Project or the Crystallography Open Database and relaxing it with the learned potential PET-OMat", "space_group": "P4/mmm", "cell": {"a": 3.904, "c": 7.778}, "sites": [["Sr", "2g", 0, 0, 0.2433], ["Cu", "1c", 0.5, 0.5, 0], ["Fe", "1d", 0.5, 0.5, 0.5], ["O", "2e", 0, 0.5, 0.5], ["O", "2f", 0, 0.5, 0], ["O", "2h", 0.5, 0.5, 0.247]]}}, "values": {"formation_energy_eV_per_atom": -1.869, "energy_above_hull_meV_per_atom": 84, "band_gap_eV": 0.0, "states_at_fermi_level_per_eV_per_atom": 0.39, "unenhanced_sommerfeld_coefficient_mJ_per_K2_per_mol_of_atoms": 0.92, "density_g_per_cm3": 5.71, "volume_Å3_per_atom": 11.35, "magnetic_order": "ferrimagnetic", "kind_of_order_is_decided_in_this_method": true, "net_moment_μB_per_formula_unit": 0.36, "dimensions_of_bonding": 3, "is_polar": false, "nearest_neighbours_Å": {"Fe–O": 1.87, "Cu–O": 1.92, "Sr–O": 2.68}, "neighbours": {"Sr": "12 O (4 at 2.68, 4 at 2.72 and 4 at 2.76 Å) [SrO₁₂ cuboctahedron]", "Cu": "6 O (4 at 1.92 and 2 at 1.97 Å) [CuO₆ octahedron]", "Fe": "6 O (2 at 1.87 and 4 at 1.92 Å) [FeO₆ octahedron]", "O1": "2 Fe at 1.92 Å (180° apart) and 4 Sr at 2.76 Å", "O2": "2 Cu at 1.92 Å (180° apart) and 4 Sr at 2.68 Å", "O3": "1 Fe at 1.87 Å, 1 Cu at 1.97 Å (Fe–O–Cu 180°) and 4 Sr at 2.72 Å"}, "shortest_distances_of_other_pairs_Å": {"Sr–Cu": 3.3, "Sr–Fe": 3.36, "Sr–Sr": 3.73, "Cu–Cu": 3.84, "Fe–Fe": 3.84, "Cu–Fe": 3.85}, "lowest_mixture_of_other_formulas": [{"formula": "SrFeO3", "space_group": "Pm-3m", "share_of_atoms": 0.5, "formation_energy_eV_per_atom": -2.236, "structure_is_from": "the Materials Project"}, {"formula": "SrCu2O4", "space_group": "I4_1/a", "share_of_atoms": 0.35, "formation_energy_eV_per_atom": -1.443, "structure_is_by_analogy": true}, {"formula": "SrO2", "space_group": "C2/c", "share_of_atoms": 0.15, "formation_energy_eV_per_atom": -2.196, "structure_is_from": "OQMD"}], "energy_above_that_mixture_meV_per_atom": 84}, "notes_on_the_results": {"notes": ["Through its 12 O, Sr shares faces with 6 Sr, 4 Cu and 4 Fe, and corners with 12 Sr. Through its 6 O, Cu shares faces with 8 Sr, and corners with 4 Cu (Cu–O–Cu 180°) and 2 Fe. Through its 6 O, Fe shares faces with 8 Sr, and corners with 2 Cu and 4 Fe (Fe–O–Fe 180°).", "The SrO₂ in the mixture lies 9 meV per atom below a measured form, which is in space group I4/mmm (COD 1010114).", "Occupations of the d shells' natural orbitals, out of 1 for each spin, with U = 3 eV on Cu and 2.5 eV on Fe: Cu, majority 1.00 × 3, 0.91, 0.88 and minority 1.00 × 3, 0.68, 0.67; Fe, majority 1.00 × 3, 0.85, 0.81 and minority 0.34, 0.29, 0.19 × 2, 0.17.", "The electrons with a U may settle in several states, and this is the lowest that a search found in this cell.", "The crystal comes out as a metal with its U, which suits insulators: a U favours moments, and an order of charges or orbitals that would open a gap can be missed."]}, "run_times": {"relaxation_and_ground_state": ["r²SCAN+U single point, 9 runs (10 atoms, spin-polarised): from 5 s (72 k-points) to 62 s (784 k-points) on 4 vCPUs, summing to 2.5 min.", "r²SCAN+U single point (10 atoms, 810 k-points, spin-polarised): 3 s on one H100 GPU.", "r²SCAN+U search for the lowest filling of the orbitals, 2 runs (spin-polarised, light settings): 38 s (40 atoms, 9 k-points) and 64 s (10 atoms, 32 k-points) on 4 vCPUs.", "r²SCAN+U relaxation (10 atoms, 384 k-points, spin-polarised, 7 steps): 10 s on 16 vCPUs (AMD EPYC).", "r²SCAN+U relaxation, 2 runs (10 atoms, spin-polarised, 4 steps): 4 s (810 k-points) and 4 s (784 k-points) on one H100 GPU.", "r²SCAN+U single point (10 atoms, 216 k-points, light settings): 10 s on 4 vCPUs (AMD EPYC).", "r²SCAN+U single point, 18 runs (spin-polarised, light settings): from 12 s (10 atoms, 216 k-points) to 44 s (40 atoms, 16 k-points) on 4 vCPUs (AMD EPYC), summing to 7.2 min.", "r²SCAN+U single point, 9 runs (spin-polarised): from 9 s (20 atoms, 108 k-points, light settings) to 33 s (20 atoms, 392 k-points) on 16 vCPUs (AMD EPYC), summing to 3.1 min.", "r²SCAN+U relaxation, 4 runs (spin-polarised): from 20 s (20 atoms, 196 k-points, 5 steps) to 2.8 min (40 atoms, 196 k-points, 8 steps) on 16 vCPUs (AMD EPYC), summing to 6.7 min.", "r²SCAN+U single point with band energies (40 atoms, 196 k-points, bands at 69 k-points, spin-polarised): 90 s on 16 vCPUs (AMD EPYC).", "Together these used 3.8 vCPU-hours and 12 s of an H100."]}}